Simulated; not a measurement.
{"formula": "LiV3O3F7", "space_group": "P1", "property": "magnetic ground state among collinear orders", "method": {"name": "r²SCAN+U (U = 1 eV on V)", "program": "dft", "known_error": "On oxides and halides with a U in our tests, it told rightly whether a magnet has a net moment or is an antiferromagnet in 158 of 184, missed measured ordered moments by 0.3 μB on average, and gave an order to 10 of 11 that really have none. Its competing phases and elements may have used any of our builds. Put on one zero, their energies agreed within 0.13 meV per atom in nine of ten, but about one magnetic run in fifty ended in another state."}, "notes": ["The moments are spins alone, and a site's is that within a sphere whose radius is about 0.4 of its atom's shortest bond.", "A label such as V1 counts that element's sites, in the structure's order.", "In our tests on five chlorides and bromides, the gap in r²SCAN with a U was up to 1.5 eV too narrow. We have tested no fluoride, whose gap may be several eV too narrow."], "caution": "Some of these results are doubtful; see the notes after them.", "structure": {"cell": {"a": 7.32, "b": 7.229, "c": 8.165, "alpha": 77.55, "beta": 63.25, "gamma": 60.25}, "sites": [["Li", "1a", 0, 0, 0], ["Li", "1a", 0.2341, 0.5664, 0.5082], ["V", "1a", 0.134, 0.08, 0.5227], ["V", "1a", 0.397, 0.1014, 1.0095], ["V", "1a", 0.42, 0.5676, 0.0288], ["V", "1a", 0.6689, 0.0965, 0.4886], ["V", "1a", 0.6701, 0.5612, 0.5033], ["V", "1a", 0.9231, 0.5929, 0.9901], ["O", "1a", 0.0964, 0.6653, 0.9999], ["O", "1a", 0.4429, 0.2879, 0.0422], ["O", "1a", 0.58, 0.3616, 0.4721], ["O", "1a", 0.6655, 0.5118, 0.023], ["O", "1a", 0.9066, 1.0112, 0.5162], ["O", "1a", 0.927, 0.3757, 0.4859], ["F", "1a", -0.0011, 0.1031, 0.7748], ["F", "1a", 0.0434, 0.5329, 0.7444], ["F", "1a", 0.0776, 0.2889, 0.0453], ["F", "1a", 0.232, 0.6162, 0.2763], ["F", "1a", 0.2959, 0.0141, 0.2589], ["F", "1a", 0.3092, 0.8787, -0.0114], ["F", "1a", 0.33, 0.7664, 0.5428], ["F", "1a", 0.3568, 0.1639, 0.487], ["F", "1a", 0.5227, 0.5409, 0.7654], ["F", "1a", 0.4708, 0.13, 0.751], ["F", "1a", 0.7035, 0.8734, 0.9466], ["F", "1a", 0.676, 0.8107, 0.5409], ["F", "1a", 0.7271, 0.6472, 0.2539], ["F", "1a", 0.7872, 0.0383, 0.2475]], "relaxed_in": "r²SCAN+U (U = 1 eV on V)", "starting_structure": "a calculated one from the Materials Project"}, "values": {"magnetic_order": "ferrimagnetic", "kind_of_order_is_decided_in_this_method": true, "net_moment_μB_per_formula_unit": 1.0, "magnetisation_T": 0.07, "site_moments_μB": {"V1": 1.36, "V2": -0.82, "V3": -0.68, "V4": 0.17, "V5": 0.82, "V6": 0.74, "O1": -0.1, "O2": 0.15, "O3": -0.07, "O4": 0.11, "O5": -0.06, "O6": -0.17}, "list_of_orders": [{"order": "spins opposed in all of the V2–V6 pairs at 3.56 Å, none of the V3–V6 pairs at 3.65 Å, all of the V2–V6 pairs at 3.74 Å and all of the V1–V2 pairs at 3.75 Å", "energy_meV_per_magnetic_atom": -3.2}, {"order": "the ground state's order (spins opposed in all of the V2–V6 pairs at 3.56 Å, all of the V3–V6 pairs at 3.65 Å, all of the V2–V6 pairs at 3.74 Å and all of the V1–V2 pairs at 3.75 Å)", "energy_meV_per_magnetic_atom": -3.1}, {"order": "spins opposed in none of the V2–V6 pairs at 3.56 Å, all of the V3–V6 pairs at 3.65 Å, all of the V2–V6 pairs at 3.74 Å and all of the V1–V2 pairs at 3.75 Å", "energy_meV_per_magnetic_atom": -2.9}, {"order": "parallel spins", "energy_meV_per_magnetic_atom": 0}]}, "ground_state": {"method": "r²SCAN+U", "program": "dft", "energy_above_hull_meV_per_atom": 32}, "notes_on_the_results": {"notes": ["By their coarse meshes of k-points, the list's energies can be several meV off.", "The crystal's relaxation moved far from the starting structure.", "Spins are parallel out to 3.50 Å, and opposed in all of the V2–V6 pairs at 3.56 Å and in all of the V3–V6 pairs at 3.65 Å. That leaves out the V atoms with smaller moments. The pairs that O or F bridges at over 140° are V–O–V at 3.49 Å (148 to 157°) and 3.65 Å (153°), 1/4 opposed; and V–F–V at 3.74 to 3.84 Å (150 to 163°), 2/3 opposed.", "This is the lowest state found from 44 collinear starts. The list's distances and energies, per magnetic atom, are from rougher runs with fewer k-points, on the structure relaxed from parallel spins. With the full k-points, and relaxed only where that promised a gain, this state lies 3.1 meV per magnetic atom below parallel spins. Relaxing this order promised next to no gain, so its structure is the one to which the parallel start relaxed. The order that is lowest in the list has no final run to set against this one, so the pattern of the opposed spins is in doubt. The list leaves out further states, from −2.7 up. The atoms that count as magnetic here are 5/6 of the V.", "The electrons with a U may settle in several states, and this is the lowest that a search found in this cell."]}}